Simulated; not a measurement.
{"formula": "SrGa2O4", "space_group": "P2_1", "property": "orbital make-up of the electronic states", "method": {"name": "r²SCAN, with Löwdin's projections of the states", "program": "our DFT code", "known_error": "In our tests on 61 crystals, our DFT code and VASP agreed within 0.05 eV on a centre and 1 point on a share nine times in ten, but another choice of orbitals often changes a share by 10 to 60% of itself, and typically moves a centre by 0.1 eV, or by 0.3 for an early metal's d and 0.7 for a metal's p."}, "notes": ["Our DFT code projects the states on free atoms' orbitals, made orthogonal by Löwdin's method, and our own script averages over energy, so counts and shares are approximate.", "A shell's centre is the mean energy of the middle 80% of its filled states, over all its element's atoms, and its marks are the means around their 10% and 90% points. Its count includes its share of the bonds, so a formally empty shell has one too.", "What a shell has below the lowest energy that is counted, as in the 2s bands of N, O and F, is left out, so its count can be short.", "Energies are from the valence-band top, and states are counted down to −12 eV, or −17 for Ga 4s. A shell may have gaps between its marks, so its centre is a mean and needn't be a level. Weight in a distant band can pull a mark far out, and the centre too.", "The shares of the highest filled and the lowest empty state are means over any states that are degenerate with them. Those within 0.3 eV can differ, since a flatter band nearby can outweigh that state.", "The empty d shell of Sr is projected on for the shares, and not for the counts.", "The d shell of Sr is wide enough to take in part of the neighbours' states, so its weight in the filled states can be too high.", "The remaining notes are on the crystal's structure and ground state.", "The gap in r²SCAN is typically 20 to 30% too narrow, by our tests."], "caution": "Some of these results are doubtful; see the notes after them.", "values": {"filled_shells": {"Ga 4s": {"electrons_per_atom": 0.5, "centre_eV": -4.96, "lower_mark_eV": -6.7, "upper_mark_eV": -3.2}, "Ga 4p": {"electrons_per_atom": 0.8, "centre_eV": -2.77, "lower_mark_eV": -6.4, "upper_mark_eV": -1.3}, "O 2p": {"electrons_per_atom": 5.1, "centre_eV": -1.56, "lower_mark_eV": -4.2, "upper_mark_eV": -0.3}}, "shares_within_0.3_eV_of_the_valence_band_top_percent": {"O 2p": 95, "Sr 4d": 1, "the rest": 3}, "shares_within_0.3_eV_of_the_conduction_band_bottom_percent": {"Ga 4s": 21, "O 2p": 10, "Ga 4p": 3, "Sr 4d": 1, "the rest": 65}, "shares_of_the_highest_filled_state_percent": {"O 2p": 96, "the rest": 3}, "shares_of_the_lowest_empty_state_percent": {"Ga 4s": 21, "O 2p": 7, "Ga 4p": 1, "Sr 4d": 1, "the rest": 70}}, "structure": {"cell": {"a": 5.316, "b": 8.984, "c": 8.496, "beta": 93.77}, "sites": [["Sr", "2a", 0.1964, 0, 0.0361], ["Sr", "2a", 0.2459, 0.008, 0.49], ["Ga", "2a", 0.1927, 0.6756, 0.3242], ["Ga", "2a", 0.2239, 0.6726, 0.7159], ["Ga", "2a", 0.2694, 0.3449, 0.2024], ["Ga", "2a", 0.2942, 0.333, 0.8094], ["O", "2a", 0.0627, 0.7931, 0.852], ["O", "2a", 0.0894, 0.4841, 0.7298], ["O", "2a", 0.0961, 0.7361, 0.5201], ["O", "2a", 0.1165, 0.1568, 0.7898], ["O", "2a", 0.3419, 0.4925, 0.3469], ["O", "2a", 0.3694, 0.4075, 0.0103], ["O", "2a", 0.3944, 0.8293, 0.2699], ["O", "2a", 0.4293, 0.1685, 0.2643]], "relaxed_in": "r²SCAN", "starting_structure": "a guess, made by putting other elements into another crystal's structure, and relaxing or resizing it with learned potentials"}, "ground_state": {"method": "r²SCAN", "program": "our DFT code", "energy_above_hull_meV_per_atom": 7, "magnetic_order": "none"}, "notes_on_the_results": {"notes": ["The rest of the states lies in shells that aren't named, such as most elements' outer s, or in no orbital, as between the atoms. At the conduction-band bottom it is so large that the named shells are a poor description. Most metals' empty p shells aren't projected on, so their neighbours' counts and shares take in part of that weight.", "The remaining notes are on the crystal's structure and ground state.", "The crystal lies 7 meV per atom above another structure of this formula, one from the Materials Project in space group P2_1/c."]}, "run_times": {"this_property": ["Our DFT code, r²SCAN single point with density of states, 2 runs (28 atoms, 45 k-points, 539-point k-mesh for the density of states): 2.3 to 3.3 min each on 16 vCPUs (AMD EPYC).", "Of these, the runs added for the analysis of the shells (methods run: r²SCAN) used 37 vCPU-minutes.", "Of these, the runs added for the analysis of the band edges (methods run: r²SCAN) used 53 vCPU-minutes.", "A calculation may also rest on runs that weren't added for it."]}}